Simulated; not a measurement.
{"material": "amorphous SiO₂/largely crystalline HfO₂ with an oxide layer of 50% Al and 50% Mg, at 3.6×10¹⁴ cations/cm²", "family": "thinner and thicker dipole layers between amorphous silica and largely crystalline hafnia", "design": {"dopant": "Mg", "codopant": "Al", "share": 50, "cations": 4}, "added_cations_1e14_per_cm2": {"Al": 1.81, "Mg": 1.81}, "method": "Learned potentials made this structure. NEP89 quenched the two films, and PET-MAD relaxed them, and then, with every mass set to 25 u, melted the middle of the stack at 5000 K, held it at 3200 K for 4.5 ps, cooled it to 1400 K in 9 ps and then to 100 K, and relaxed it. r²SCAN at 500 eV (PAW, Γ point, dipole correction) then relaxed it for up to 12 steps, towards 0.12 eV/Å. Atoms tagged 0 stayed where the potentials put them, and those tagged 2 moved as one body. The undoped stacks' and crystalline oxides' values were calculated beforehand in the DFT code, with the same PAW files. A threshold shift is the vacuum step of a blank, which is the same stack with a layer of HfO₂, less this stack's. The blank's layer has as many cations as this one. What HSE06 adds to the blank is taken from a blank with eight. No cell was tested for whether bonds still join the silica to the hafnia.", "check_against_measurements": "At this dose the method failed its check. With La, Al and Y, mean shifts from the blank were 0.165 V off, where predicting no shift gives 0.166, though the three came out in the measured order. From the stack with no layer, which wasn't the check's zero, they were 0.05 V off. The measured values were interpolated or scaled from other doses, and the other elements and quantities are unchecked at this one. Measured with Al alone, in other stacks: +40 mV for each 10¹⁴/cm² (Suarez-Segovia et al., IEEE Electron Device Letters), and +0.12 V for 0.56 nm of its oxide (Zheng et al., IEEE Transactions on Electron Devices, 2022). Measured with Mg alone, in other stacks: −0.2 V (Ritzenthaler et al., ICICDT 2015) and −0.5 V (Sato et al., VLSI Symposium 2008), both at unknown doses.", "limits": "There is no silicon channel, gate metal or fixed charge, and the layer was put at the interface by hand. The potentials have no explicit long-range electrostatics. PET-MAD's energies favour large dipoles more than r²SCAN's do, so it probably exaggerates differences between layers. The slab's free faces can set its gap. The melt's height is fixed by an assumed volume for each oxide, which the added thickness mostly repeats.", "note": "This is one small glass. Its step scatters from glass to glass by 0.6 to 1.2 V, depending on the layer, so only the mean of many is a prediction. A state's shares are as the DFT code divides it among the atoms, and another division would give other shares.", "zero_of_the_shifts": "The blank only adds HfO₂ to HfO₂, which should shift nothing, yet its vacuum step lies 0.21 ± 0.05 V from that of the stack with no layer, for an unknown cause. So the zero of these shifts is unsure by about that much, and those from the blank were mostly more negative than the measured ones. This layer's mean shift is negative from the blank and positive from the stack with no layer, so the calculation doesn't show which way it moves a threshold.", "threshold_shift_of_all_cells_V": {"mean": -0.054, "standard_error": 0.075, "cells": 126, "mean_from_the_stack_with_no_layer": 0.156}, "r2SCAN": {"vacuum_step_hafnia_less_silica_eV": -1.405, "slab_gap_eV": 3.809, "highest_filled_state_shares": {"O": 0.94, "Si": 0.0, "Hf": 0.05, "Mg": 0.0, "Al": 0.0}, "lowest_empty_state_shares": {"O": 0.4, "Si": 0.0, "Hf": 0.59, "Mg": 0.0, "Al": 0.0}, "threshold_shift_V": -0.194, "largest_force_left_eV_per_angstrom": 0.657, "dopants": {"Al": {"effective_coordination_number": 4.39, "oxygen_bond_angstrom": 1.834, "share_of_its_oxygens_on_Si": 0.0, "share_of_its_oxygens_on_Hf": 1.0}, "Mg": {"effective_coordination_number": 4.12, "oxygen_bond_angstrom": 2.017, "share_of_its_oxygens_on_Si": 0.29, "share_of_its_oxygens_on_Hf": 0.71}}, "Si_O_Si_bridges": 44, "oxygens_on_one_Si": 8, "O_O_bonds": 0}, "structure_from_the_learned_potentials": {"cell_angstrom": [10.5, 10.5, 28.0], "elements": "O O Si O O Si O Si Si O O O Si O O O O O O O O O O Si O O O O O Si Si O Si Si O O O O Si O O O O Si Si O Si Si Si O O Si Si O Si O O O Si O O O Si O Si O O Si O O O Si O O Hf O O O Hf O Hf O O O O O O Hf O O Hf O O O O O Hf O Hf O Hf O Hf O Hf Hf O Hf Hf Hf O Hf O O Hf O O Hf O Hf O Hf O O O O O O O O Hf Hf O Hf O O O O Hf O Hf O O O O O O Mg Mg Al Al O O", "tags": "101110010000011110111100011001100101111000100010100000101101001000011010121221211211122112111121122211222212222121212122112212211112111222211212111111111", "positions_angstrom": [[6.536, 6.434, 10.921], [4.267, 9.809, 9.098], [2.758, 1.557, 11.987], [8.412, 10.413, 17.564], [1.623, 2.632, 12.365], [1.011, 0.326, 7.051], [6.202, 9.382, 7.178], [5.714, 1.309, 12.689], [4.406, 6.244, 7.52], [1.91, 1.123, 5.95], [3.037, 5.492, 7.91], [6.726, 3.792, 5.49], [10.164, 8.204, 6.938], [1.208, 6.62, 10.151], [1.276, 2.405, 16.476], [2.363, 0.24, 12.91], [8.495, 3.308, 12.007], [7.624, 4.59, 7.908], [2.164, 9.166, 10.825], [5.549, 10.238, 12.974], [4.266, 1.985, 12.349], [2.724, 1.112, 10.43], [8.337, 10.475, 8.168], [10.288, 6.881, 9.48], [7.386, 8.302, 9.217], [2.013, 4.131, 9.703], [7.454, 8.647, 11.926], [5.408, 3.419, 7.772], [9.9, 5.67, 8.474], [1.506, 9.422, 12.314], [6.03, 8.726, 12.788], [10.489, 1.35, 7.756], [3.357, 1.663, 6.476], [2.219, 5.468, 10.635], [8.288, 2.269, 6.837], [1.813, 5.197, 12.165], [3.726, 6.052, 10.574], [4.917, 5.564, 12.806], [7.627, 7.611, 10.659], [9.252, 4.658, 5.986], [2.946, 2.609, 7.757], [0.332, 9.541, 6.325], [4.835, 8.055, 11.889], [2.288, 4.052, 8.086], [7.985, 3.82, 6.518], [8.599, 2.178, 9.472], [7.666, 2.659, 10.765], [4.647, 9.438, 7.557], [2.756, 10.178, 9.662], [0.233, 6.815, 6.303], [1.908, 10.267, 8.275], [6.268, 4.406, 8.761], [8.918, 1.454, 8.075], [4.84, 5.424, 6.154], [1.363, 4.025, 13.175], [10.433, 8.205, 8.552], [1.575, 8.516, 13.676], [6.585, 3.745, 10.182], [7.622, 9.087, 7.832], [9.144, 7.032, 10.626], [4.16, 0.255, 6.704], [5.475, 5.844, 8.728], [8.773, 3.738, 13.576], [4.175, 7.852, 7.31], [10.364, 5.351, 6.942], [8.543, 8.26, 6.779], [1.026, 4.237, 7.085], [4.986, 6.476, 11.497], [6.218, 7.863, 14.13], [4.233, 2.712, 5.56], [6.751, 1.493, 11.439], [5.255, 3.833, 6.175], [9.934, 7.766, 15.396], [6.8, 0.739, 22.449], [9.105, 1.045, 16.101], [6.803, 4.238, 22.459], [1.548, 0.737, 22.45], [8.056, 7.819, 18.221], [2.844, 9.479, 22.081], [0.232, 0.073, 15.259], [6.853, 6.04, 18.336], [9.57, 2.487, 20.69], [5.817, 0.823, 18.855], [0.562, 4.184, 18.898], [2.307, 4.066, 14.465], [9.241, 7.739, 22.502], [6.848, 5.985, 20.498], [6.693, 3.142, 15.476], [3.635, 6.94, 15.387], [6.845, 9.489, 20.492], [9.658, 7.014, 17.222], [5.205, 2.38, 17.007], [5.596, 7.771, 18.864], [5.796, 6.505, 16.689], [6.849, 2.495, 20.496], [2.38, 9.043, 16.524], [5.302, 6.118, 14.646], [1.596, 5.983, 20.498], [2.847, 2.483, 22.084], [6.8, 7.74, 22.451], [6.906, 9.503, 18.375], [5.994, 4.227, 18.844], [8.096, 9.485, 22.076], [4.316, 9.481, 20.69], [0.182, 0.737, 20.976], [8.097, 2.485, 22.08], [8.238, 10.341, 14.81], [8.097, 5.986, 22.083], [2.845, 5.981, 22.085], [0.182, 7.736, 20.977], [3.99, 7.733, 22.508], [3.266, 3.137, 15.917], [3.995, 4.231, 22.51], [5.274, 9.661, 17.004], [5.431, 7.733, 20.98], [8.488, 5.448, 17.399], [4.319, 5.983, 20.697], [1.528, 2.357, 18.364], [1.548, 7.733, 22.453], [0.185, 4.236, 20.98], [7.717, 2.447, 17.136], [1.683, 9.486, 18.393], [9.241, 0.733, 22.501], [9.568, 9.487, 20.684], [2.988, 0.696, 18.302], [3.989, 0.728, 22.503], [1.599, 2.493, 20.496], [3.545, 1.159, 15.663], [1.013, 6.147, 16.778], [2.961, 3.992, 17.811], [4.291, 7.891, 17.092], [5.436, 4.235, 20.984], [2.944, 7.482, 18.489], [1.945, 5.629, 18.404], [0.314, 7.891, 18.741], [4.321, 2.486, 20.696], [1.595, 9.484, 20.494], [9.244, 4.234, 22.504], [5.43, 0.733, 20.978], [0.446, 0.629, 18.767], [9.721, 9.297, 14.121], [1.552, 4.236, 22.458], [8.734, 2.536, 14.699], [9.569, 5.986, 20.694], [4.974, 4.236, 15.335], [10.417, 9.722, 12.26], [7.546, 4.632, 14.242], [1.674, 7.378, 15.293], [2.2, 10.419, 15.01], [6.424, 2.518, 18.436], [4.459, 0.763, 17.237], [6.186, 1.956, 14.07], [10.299, 4.298, 13.554]]}, "structure_after_r2SCAN": {"cell_angstrom": [10.5, 10.5, 28.0], "elements": "O O Si O O Si O Si Si O O O Si O O O O O O O O O O Si O O O O O Si Si O Si Si O O O O Si O O O O Si Si O Si Si Si O O Si Si O Si O O O Si O O O Si O Si O O Si O O O Si O O Hf O O O Hf O Hf O O O O O O Hf O O Hf O O O O O Hf O Hf O Hf O Hf O Hf Hf O Hf Hf Hf O Hf O O Hf O O Hf O Hf O Hf O O O O O O O O Hf Hf O Hf O O O O Hf O Hf O O O O O O Mg Mg Al Al O O", "tags": "101110010000011110111100011001100101111000100010100000101101001000011010121221211211122112111121122211222212222121212122112212211112111222211212111111111", "positions_angstrom": [[6.575, 6.437, 10.894], [4.267, 9.809, 9.098], [2.838, 1.503, 11.969], [8.938, 10.286, 17.43], [1.696, 2.585, 12.302], [1.011, 0.326, 7.051], [6.202, 9.382, 7.178], [5.798, 1.233, 12.656], [4.406, 6.244, 7.52], [1.91, 1.123, 5.95], [3.037, 5.492, 7.91], [6.726, 3.792, 5.49], [10.164, 8.204, 6.938], [1.197, 6.601, 10.176], [1.153, 2.073, 16.387], [2.444, 0.165, 12.832], [8.515, 3.227, 11.96], [7.624, 4.59, 7.908], [2.257, 9.109, 10.745], [5.577, 10.177, 13.002], [4.321, 1.943, 12.464], [2.827, 1.11, 10.407], [8.337, 10.475, 8.168], [10.288, 6.881, 9.48], [7.386, 8.302, 9.217], [2.04, 4.137, 9.704], [7.472, 8.697, 11.842], [5.408, 3.419, 7.772], [9.9, 5.67, 8.474], [1.706, 9.255, 12.275], [6.109, 8.682, 12.769], [10.489, 1.35, 7.756], [3.357, 1.663, 6.476], [2.272, 5.488, 10.607], [8.288, 2.269, 6.837], [2.016, 5.183, 12.164], [3.761, 6.106, 10.535], [5.059, 5.441, 12.718], [7.655, 7.616, 10.638], [9.252, 4.658, 5.986], [2.946, 2.609, 7.757], [0.332, 9.541, 6.325], [4.869, 8.002, 11.946], [2.288, 4.052, 8.086], [7.985, 3.82, 6.518], [8.599, 2.178, 9.472], [7.646, 2.623, 10.732], [4.647, 9.438, 7.557], [2.779, 10.18, 9.637], [0.233, 6.815, 6.303], [1.908, 10.267, 8.275], [6.268, 4.406, 8.761], [8.918, 1.454, 8.075], [4.84, 5.424, 6.154], [1.466, 3.991, 13.084], [10.433, 8.205, 8.552], [2.077, 8.322, 13.548], [6.584, 3.744, 10.182], [7.622, 9.087, 7.832], [9.158, 7.022, 10.626], [4.16, 0.255, 6.704], [5.475, 5.844, 8.728], [8.932, 3.702, 13.469], [4.175, 7.852, 7.31], [10.364, 5.351, 6.942], [8.543, 8.26, 6.779], [1.026, 4.237, 7.085], [5.03, 6.449, 11.476], [6.461, 7.771, 14.049], [4.233, 2.712, 5.56], [6.713, 1.423, 11.316], [5.255, 3.833, 6.175], [10.005, 7.484, 15.194], [7.369, 0.475, 22.225], [9.743, 1.069, 16.09], [7.372, 3.974, 22.235], [2.118, 0.473, 22.226], [8.579, 7.586, 18.027], [3.414, 9.215, 21.857], [0.648, -0.319, 15.276], [7.379, 5.794, 18.14], [10.139, 2.222, 20.466], [6.362, 0.554, 18.691], [1.083, 3.96, 18.691], [2.351, 3.953, 14.419], [9.811, 7.474, 22.278], [7.417, 5.721, 20.274], [7.067, 2.891, 15.439], [4.175, 6.575, 15.274], [7.414, 9.224, 20.268], [10.113, 6.745, 16.991], [5.752, 2.06, 16.834], [6.128, 7.524, 18.632], [6.356, 6.22, 16.477], [7.418, 2.231, 20.272], [2.954, 8.779, 16.328], [5.915, 5.831, 14.45], [2.166, 5.719, 20.274], [3.416, 2.218, 21.859], [7.37, 7.476, 22.227], [7.448, 9.306, 18.143], [6.48, 3.97, 18.626], [8.666, 9.221, 21.852], [4.886, 9.217, 20.466], [0.752, 0.472, 20.752], [8.666, 2.22, 21.856], [8.644, 10.474, 14.773], [8.666, 5.721, 21.859], [3.415, 5.716, 21.861], [0.751, 7.471, 20.753], [4.559, 7.468, 22.284], [3.616, 3.012, 15.572], [4.564, 3.967, 22.286], [5.752, 9.461, 16.779], [6.0, 7.469, 20.756], [8.988, 5.168, 17.205], [4.888, 5.719, 20.473], [1.966, 2.101, 18.141], [2.118, 7.468, 22.229], [0.755, 3.972, 20.756], [8.241, 2.294, 17.065], [2.176, 9.222, 18.174], [9.811, 0.469, 22.277], [10.138, 9.223, 20.46], [3.456, 0.473, 18.062], [4.559, 0.463, 22.279], [2.168, 2.228, 20.272], [3.812, 1.032, 15.487], [1.494, 5.971, 16.506], [3.312, 3.692, 17.434], [4.84, 7.636, 16.878], [6.005, 3.971, 20.76], [3.495, 7.178, 18.265], [2.407, 5.425, 18.136], [0.872, 7.593, 18.52], [4.891, 2.221, 20.472], [2.164, 9.219, 20.27], [9.814, 3.97, 22.28], [6.0, 0.469, 20.754], [0.965, 0.339, 18.602], [9.898, 9.166, 14.158], [2.122, 3.971, 22.234], [9.045, 2.56, 14.629], [10.139, 5.721, 20.47], [5.289, 3.971, 15.159], [10.606, 9.436, 12.3], [7.704, 4.594, 14.158], [2.313, 7.08, 15.03], [2.578, 10.111, 14.843], [6.951, 2.245, 18.32], [4.87, 0.53, 16.956], [6.506, 1.86, 13.932], [10.405, 4.348, 13.343]]}, "run_times": ["melt and quench of 2 cells with the learned potential PET-MAD, 64 runs (153 atoms): 1,910 to 5,342 s each on 4 vCPUs (AMD EPYC, Intel Xeon).", "r²SCAN relaxation, 128 runs (153 atoms): 105 to 599 s each on 16 vCPUs (AMD EPYC, Intel Xeon).", "HSE06 single point, 3 runs (153 atoms): 315 to 392 s each on 16 vCPUs (AMD EPYC)."]}